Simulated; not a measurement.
{"property": "hyperfine couplings of a paramagnetic defect, as ESR and ENDOR would see them", "host": "crystalline InGaZnO₄, with Ga and Zn ordered in rows", "formula": "InGaZnO4", "defect": "N on a site of O next to N on a site of O", "symbol": "N_O–N_O", "charge": 1, "spin_S": "1/2", "lies_on": "site 1 of O's 4 kinds (2 Ga and 2 Zn at a mean 1.99 Å in the crystal) and site 1 of O's 4 kinds (2 Ga and 2 Zn at a mean 1.99 Å in the crystal)", "method": "Every coupling is calculated by DFT, and not measured, in the plane-wave PAW program VASP 6.6.1 (a patched build), with the tensors as in Szász, Hornos, Marsman and Gali (Phys. Rev. B 88, 075202). Each is under its method's name: the screened hybrid HSE06; DD-PBE0, an unscreened hybrid with a share of 1/ε∞ = 0.247 of exact exchange (with ε∞ from r²SCAN in our DFT code); the meta-GGA r²SCAN; or the GGA PBEsol. With less exact exchange a trapped carrier tends to spread further. The cell has 168 sites, on r²SCAN's lattice from our DFT code, with one mean-value k-point, a cutoff of 405 eV and the PAW files Ga_d_GW, In_d, N, O and Zn_GW. The starting structure and the spin came from an earlier search over sites, shapes and spins, in r²SCAN and HSE06 in our DFT code. HSE06 relaxed it at that spin, aiming at forces under 0.05 eV/Å. Each method was then made self-consistent at that one structure and spin, from HSE06's orbitals. To show the one k-point's error, which is probably smaller in the hybrids, PBEsol was also run on a 2×2×2 Monkhorst–Pack mesh. The contact term includes VASP's perturbative term for the core's polarisation at N and O, which VASP finds with a GGA's potential in every method. It leaves out the frozen core's polarisation at Ga, In and Zn. The calculation is scalar-relativistic, with no spin–orbit coupling, and so has no g shift and no orbital term. It has no vibrations either. Nuclear spins, moments and abundances are from EasySpin's table, after Stone (IAEA INDC(NDS)-0658 and 0650). For Zn the quadrupole moment is from Stone's later table (INDC(NDS)-0833).", "lab_check": "For nuclei other than transition-metal guests' own, the method passed its check against 73 measured couplings of 45 centres: HSE06's median error in a coupling's size was 7%, with 65 within 30%. DD-PBE0's was 7%, r²SCAN's 10% and PBEsol's 19%. HSE06's median error in 16 measured quadrupole couplings' sizes was 8%, and 58 of 71 centres had the point group of their source's model. Signs weren't checked, and many of the measured values were read from abstracts or from others' tables. Another 8 measured centres have no finished calculation.", "known_error": "In tests in HSE06 on a few centres, the largest coupling of the atom with the most spin changed by up to 7% in a cell twice as large (5 centres, in SiC, AlN, Si₃N₄ and HfO₂), by up to 3% with a higher cutoff and finer grids (9 centres), and by under 1% when relaxed further (10). In the first two of those tests, weaker couplings changed by up to 11% and 6%. All of those were at the Γ point. For five more centres in smaller cells of InGaZnO₄, In₂O₃ and ZnO, three of them at a mean-value point, the higher cutoff and finer grids changed none by over 4%. In narrower gaps the spin reaches further, and the errors are larger: for Se⁺ in Si, in PBEsol, 512 sites on a mesh changed the nearest Si's coupling by about 20%, and a weaker one by over a factor of two. Each PAW file was tested on a few small radicals or free ions, against all-electron X2C in PySCF in the same functional, with the coupling's operator by our own code. Each isotope below has VASP's error in a for the worst test with s-like spin, and for the worst with pure p or d spin, whose a comes from polarisation alone, where there was such a test. Those errors are percentages of the all-electron HSE06 value, and a positive one lies on the side away from zero. With p or d spin, much of r²SCAN's and PBEsol's difference from HSE06 in a is this error in the core's treatment, so b and the atoms' spins compare the functionals more fairly. The field gradients weren't tested in that way. Quadrupole couplings of B, Zn, Ga, Ge and In may be somewhat off. Searching 61 defects again, with three times the random moves, found a lower state at 7 of their 183 stable charges (4%).", "definitions": "Couplings are for H = S·A·I, with the state's whole spin S, and include the sign of the isotope's magnetic moment. The isotropic part a is the contact term. The axial part b is half of the dipolar principal value of largest size, so an axial tensor has a + 2b along its axis and a − b across it. At g = 2, 28.0 MHz splits a line by 1 mT. Vzz is the electric field gradient's principal value of largest size, and η is |Vxx − Vyy|/|Vzz|. In the methods other than HSE06, b and Vzz are from the principal values whose axes lie nearest to HSE06's. An atom's spin is the net spin, in electrons, of all the space that is nearer to it than to any other atom, so a vacancy's is shared among its neighbours. The parts by angular momentum are those within its PAW sphere, which misses much of a diffuse orbital and can take in some of a neighbour's. Places are in Å from the defect's middle. They and the axes are in the Cartesian frame of the primitive cell below. A small v is a vacancy.", "structure_in_HSE06": {"in_words": "One N lies 0.68 Å from a 4-fold site of O, with 1 N at 1.39 Å, 1 Ga at 1.85 Å and 2 Zn at 2.27 to 2.29 Å. One N lies 0.68 Å from a 4-fold site of O, with 1 N at 1.39 Å, 1 Ga at 1.85 Å and 2 Zn at 2.27 to 2.29 Å. Those two atoms are 1.39 Å apart.", "atoms_as_element_x_y_z_spin": ["N -0.27 -0.15 -0.62 0.41", "N 0.27 0.15 0.62 0.41", "Ga -1.09 -0.63 1.62 0.00", "Ga 1.09 0.63 -1.62 0.00", "Zn 2.38 -0.41 1.21 0.02", "Zn -2.38 0.41 -1.22 0.02", "Zn 0.83 2.29 1.22 0.02", "Zn -0.83 -2.29 -1.22 0.02", "O 0.88 2.40 -1.03 0.01", "O -0.88 -2.40 1.02 0.01", "O -2.52 0.43 1.04 0.01", "O 2.52 -0.43 -1.04 0.01"]}, "spin_on_all_atoms_by_element": {"HSE06": {"Ga": 0.01, "In": 0.0, "N": 0.83, "O": 0.07, "Zn": 0.09}, "DD-PBE0": {"Ga": 0.01, "In": 0.0, "N": 0.83, "O": 0.07, "Zn": 0.09}, "r²SCAN": {"Ga": 0.01, "In": 0.0, "N": 0.81, "O": 0.09, "Zn": 0.1}, "PBEsol": {"Ga": 0.01, "In": 0.0, "N": 0.76, "O": 0.11, "Zn": 0.12}, "PBEsol on the mesh": {"Ga": 0.01, "In": 0.0, "N": 0.76, "O": 0.11, "Zn": 0.12}}, "isotopes": {"¹⁴N": {"I": "1", "γ/2π_MHz/T": 3.078, "Q_barn": 0.02044, "natural_abundance_percent": 99.632, "tests_on_radicals": {"with s-like spin": {"all_electron_a_in_HSE06_MHz": 127, "VASP's_error_percent": {"HSE06": 2, "r²SCAN": 13, "PBEsol": 5}}, "with pure p spin": {"all_electron_a_in_HSE06_MHz": 26.2, "VASP's_error_percent": {"HSE06": 6, "r²SCAN": 67, "PBEsol": 22}}, "VASP's_error_in_b_in_HSE06_percent": 3}}, "⁶⁹Ga": {"I": "3/2", "γ/2π_MHz/T": 10.248, "Q_barn": 0.171, "natural_abundance_percent": 60.108, "tests_on_radicals": {"with s-like spin": {"all_electron_a_in_HSE06_MHz": 1783, "VASP's_error_percent": {"HSE06": -1, "r²SCAN": -3, "PBEsol": 0}}, "with pure p spin": {"all_electron_a_in_HSE06_MHz": -310, "VASP's_error_percent": {"HSE06": 22, "r²SCAN": 31, "PBEsol": 5}}, "VASP's_error_in_b_in_HSE06_percent": -2}}, "⁶⁷Zn": {"I": "5/2", "γ/2π_MHz/T": 2.669, "Q_barn": 0.122, "natural_abundance_percent": 4.1, "tests_on_radicals": {"with s-like spin": {"all_electron_a_in_HSE06_MHz": 577, "VASP's_error_percent": {"HSE06": -2, "r²SCAN": -1, "PBEsol": 0}}, "VASP's_error_in_b_in_HSE06_percent": 3}}, "¹⁷O": {"I": "5/2", "γ/2π_MHz/T": -5.774, "Q_barn": -0.0256, "natural_abundance_percent": 0.038, "tests_on_radicals": {"with s-like spin": {"all_electron_a_in_HSE06_MHz": -275, "VASP's_error_percent": {"HSE06": 3, "r²SCAN": 15, "PBEsol": 6}}, "with pure p spin": {"all_electron_a_in_HSE06_MHz": -58.8, "VASP's_error_percent": {"HSE06": 5, "r²SCAN": 69, "PBEsol": 19}}, "VASP's_error_in_b_in_HSE06_percent": 2}}, "¹¹⁵In": {"I": "9/2", "γ/2π_MHz/T": 9.386, "Q_barn": 0.77, "natural_abundance_percent": 95.71, "tests_on_radicals": {"with s-like spin": {"all_electron_a_in_HSE06_MHz": 3007, "VASP's_error_percent": {"HSE06": -3, "r²SCAN": 0, "PBEsol": 1}}, "with pure p spin": {"all_electron_a_in_HSE06_MHz": -489, "VASP's_error_percent": {"HSE06": -3, "r²SCAN": 2, "PBEsol": -2}}, "VASP's_error_in_b_in_HSE06_percent": 0}}}, "about_the_shells": "No symmetry was imposed on the runs. The approximate point group has those of the crystal's operations that keep the nearby atoms within 0.07 Å (0.2 Å in a flexible network, if its bonds match), and the main spins and their couplings within 15%, in HSE06 or on a mesh if one was run. Spins and tensors are averaged over it, since the supercell and its k-point often have less symmetry than the defect. Where they split like nuclei by more than that, the group found is too low. A shell is the nuclei of one element that lie about as far from the defect's middle and whose principal values match within about 5% of the largest, by symmetry or by chance. Its values are their mean, and its place, neighbours and axis are those of one of them. Only the defect's own atoms, those with the most spin and the most strongly coupled are given, and none that lies nearly as close to the defect's image in the next cell. The values are for one frozen structure, whose spin can be gathered on fewer atoms than ESR finds. A real centre that hops or tunnels between like distortions shows their average, and one on another of the host's sites may differ.", "approximate_point_group": "C2h", "shells": [{"nucleus": "¹⁴N", "count": 2, "role": "the defect's own and the one with the most spin in HSE06", "place_Å": "-0.27 -0.15 -0.62", "neighbours": "1 N at 1.39 Å, 1 Ga at 1.85 Å and 2 Zn at 2.27 to 2.29 Å", "spin_on_each_atom": {"HSE06": 0.414, "DD-PBE0": 0.414, "r²SCAN": 0.403, "PBEsol": 0.377, "PBEsol on the mesh": 0.378}, "spin_in_its_sphere_in_HSE06": {"s": 0.011, "p": 0.272}, "isotropic_a_MHz": {"HSE06": 16.7, "DD-PBE0": 16.4, "r²SCAN": 28.2, "PBEsol": 10.5, "PBEsol on the mesh": 10.6}, "core's_part_of_a_in_HSE06_MHz": -21.5, "axial_b_MHz": {"HSE06": 21.5, "DD-PBE0": 21.5, "r²SCAN": 21.2, "PBEsol": 19.0, "PBEsol on the mesh": 19.0}, "principal_values_in_HSE06_MHz": [59.7, -5.49, -4.25], "axis_of_b_in_HSE06": "-0.50 0.87 0.00", "quadrupole_coupling_eQVzz/h_MHz": {"HSE06": -3.32, "DD-PBE0": -3.33, "r²SCAN": -3.29, "PBEsol": -2.98, "PBEsol on the mesh": -2.98}, "η_in_HSE06": 0.97}, {"nucleus": "⁶⁹Ga", "count": 2, "place_Å": "1.09 0.63 -1.62", "from_the_nearest_atom_with_the_most_spin_Å": 1.85, "neighbours": "3 O at 1.80 to 1.87 Å and 1 N at 1.85 Å", "spin_on_each_atom": {"HSE06": 0.003, "DD-PBE0": 0.004, "r²SCAN": 0.003, "PBEsol": 0.005, "PBEsol on the mesh": 0.005}, "spin_in_its_sphere_in_HSE06": {"s": -0.003, "p": -0.003, "d": 0.005}, "isotropic_a_MHz": {"HSE06": -58.2, "DD-PBE0": -57.9, "r²SCAN": -63.9, "PBEsol": -51.7, "PBEsol on the mesh": -51.4}, "axial_b_MHz": {"HSE06": 2.02, "DD-PBE0": 2.02, "r²SCAN": 2.13, "PBEsol": 2.11, "PBEsol on the mesh": 2.11}, "principal_values_in_HSE06_MHz": [-60.8, -59.7, -54.2], "axis_of_b_in_HSE06": "-0.50 0.87 0.00", "quadrupole_coupling_eQVzz/h_MHz": {"HSE06": -22.2, "DD-PBE0": -22.2, "r²SCAN": -21.8, "PBEsol": -22.2, "PBEsol on the mesh": -22.2}, "η_in_HSE06": 0.47}, {"nucleus": "⁶⁷Zn", "count": 4, "place_Å": "0.83 2.29 1.22", "from_the_nearest_atom_with_the_most_spin_Å": 2.29, "neighbours": "4 O at 1.97 to 2.25 Å and 1 N at 2.29 Å", "spin_on_each_atom": {"HSE06": 0.023, "DD-PBE0": 0.023, "r²SCAN": 0.025, "PBEsol": 0.029, "PBEsol on the mesh": 0.029}, "spin_in_its_sphere_in_HSE06": {"s": 0.004, "p": 0.007, "d": 0.007}, "isotropic_a_MHz": {"HSE06": 18.4, "DD-PBE0": 18.5, "r²SCAN": 19.3, "PBEsol": 24.7, "PBEsol on the mesh": 24.8}, "axial_b_MHz": {"HSE06": 2.37, "DD-PBE0": 2.38, "r²SCAN": 2.59, "PBEsol": 2.8, "PBEsol on the mesh": 2.8}, "principal_values_in_HSE06_MHz": [23.2, 16.3, 15.8], "axis_of_b_in_HSE06": "0.38 0.90 0.21", "quadrupole_coupling_eQVzz/h_MHz": {"HSE06": 14.0, "DD-PBE0": 14.0, "r²SCAN": 14.1, "PBEsol": 14.2, "PBEsol on the mesh": 14.2}, "η_in_HSE06": 0.41}, {"nucleus": "¹⁷O", "count": 4, "place_Å": "-0.85 3.27 0.92", "from_the_nearest_atom_with_the_most_spin_Å": 3.32, "neighbours": "2 Ga at 1.88 to 2.16 Å and 2 Zn at 1.97 to 1.99 Å", "spin_on_each_atom": {"HSE06": 0.008, "DD-PBE0": 0.008, "r²SCAN": 0.009, "PBEsol": 0.011, "PBEsol on the mesh": 0.011}, "spin_in_its_sphere_in_HSE06": {"p": 0.007}, "isotropic_a_MHz": {"HSE06": -2.84, "DD-PBE0": -2.82, "r²SCAN": -3.49, "PBEsol": -3.08, "PBEsol on the mesh": -3.13}, "core's_part_of_a_in_HSE06_MHz": 1.16, "axial_b_MHz": {"HSE06": -1.52, "DD-PBE0": -1.52, "r²SCAN": -1.77, "PBEsol": -1.86, "PBEsol on the mesh": -1.85}, "principal_values_in_HSE06_MHz": [-5.88, -1.38, -1.26], "axis_of_b_in_HSE06": "-0.45 0.86 -0.23", "quadrupole_coupling_eQVzz/h_MHz": {"HSE06": 2.56, "DD-PBE0": 2.56, "r²SCAN": 2.5, "PBEsol": 2.47, "PBEsol on the mesh": 2.46}, "η_in_HSE06": 0.93}, {"nucleus": "¹⁷O", "count": 4, "place_Å": "0.88 2.40 -1.03", "from_the_nearest_atom_with_the_most_spin_Å": 2.83, "neighbours": "2 Ga at 1.87 to 1.93 Å and 2 Zn at 1.98 to 2.25 Å", "spin_on_each_atom": {"HSE06": 0.007, "DD-PBE0": 0.007, "r²SCAN": 0.008, "PBEsol": 0.011, "PBEsol on the mesh": 0.011}, "spin_in_its_sphere_in_HSE06": {"p": 0.006}, "isotropic_a_MHz": {"HSE06": 2.33, "DD-PBE0": 2.36, "r²SCAN": 1.6, "PBEsol": 1.63, "PBEsol on the mesh": 1.63}, "core's_part_of_a_in_HSE06_MHz": 1.18, "axial_b_MHz": {"HSE06": -1.68, "DD-PBE0": -1.68, "r²SCAN": -1.89, "PBEsol": -2.06, "PBEsol on the mesh": -2.06}, "principal_values_in_HSE06_MHz": [4.1, 3.93, -1.02], "axis_of_b_in_HSE06": "0.29 0.28 0.91", "quadrupole_coupling_eQVzz/h_MHz": {"HSE06": -4.2, "DD-PBE0": -4.2, "r²SCAN": -4.1, "PBEsol": -4.0, "PBEsol on the mesh": -3.99}, "η_in_HSE06": 0.87}, {"nucleus": "¹⁷O", "count": 4, "place_Å": "0.86 2.32 3.23", "from_the_nearest_atom_with_the_most_spin_Å": 3.44, "neighbours": "1 Zn at 2.01 Å and 3 In at 2.17 to 2.20 Å", "spin_on_each_atom": {"HSE06": 0.004, "DD-PBE0": 0.004, "r²SCAN": 0.005, "PBEsol": 0.006, "PBEsol on the mesh": 0.006}, "spin_in_its_sphere_in_HSE06": {"p": 0.003}, "isotropic_a_MHz": {"HSE06": -2.06, "DD-PBE0": -2.06, "r²SCAN": -2.57, "PBEsol": -2.68, "PBEsol on the mesh": -2.72}, "core's_part_of_a_in_HSE06_MHz": 0.5, "axial_b_MHz": {"HSE06": -0.79, "DD-PBE0": -0.79, "r²SCAN": -0.92, "PBEsol": -1.02, "PBEsol on the mesh": -1.0}, "principal_values_in_HSE06_MHz": [-3.64, -1.29, -1.25], "axis_of_b_in_HSE06": "0.21 0.49 0.84", "quadrupole_coupling_eQVzz/h_MHz": {"HSE06": -1.1, "DD-PBE0": -1.1, "r²SCAN": -1.13, "PBEsol": -1.13, "PBEsol on the mesh": -1.13}, "η_in_HSE06": 0.23}, {"nucleus": "⁶⁹Ga", "count": 4, "place_Å": "-0.81 3.30 -1.24", "from_the_nearest_atom_with_the_most_spin_Å": 3.55, "neighbours": "5 O at 1.88 to 2.16 Å", "spin_on_each_atom": {"HSE06": 0.0, "DD-PBE0": 0.0, "r²SCAN": 0.0, "PBEsol": 0.0, "PBEsol on the mesh": 0.0}, "isotropic_a_MHz": {"HSE06": -2.99, "DD-PBE0": -2.96, "r²SCAN": -3.32, "PBEsol": -3.53, "PBEsol on the mesh": -3.6}, "axial_b_MHz": {"HSE06": 0.33, "DD-PBE0": 0.33, "r²SCAN": 0.33, "PBEsol": 0.32, "PBEsol on the mesh": 0.32}, "principal_values_in_HSE06_MHz": [-3.39, -3.26, -2.33], "axis_of_b_in_HSE06": "-0.17 0.90 -0.41", "quadrupole_coupling_eQVzz/h_MHz": {"HSE06": -8.59, "DD-PBE0": -8.6, "r²SCAN": -8.13, "PBEsol": -7.85, "PBEsol on the mesh": -7.85}, "η_in_HSE06": 0.96}, {"nucleus": "¹¹⁵In", "count": 4, "place_Å": "2.51 3.35 4.27", "from_the_nearest_atom_with_the_most_spin_Å": 5.34, "neighbours": "6 O at 2.17 to 2.22 Å", "spin_on_each_atom": {"HSE06": 0.0, "DD-PBE0": 0.0, "r²SCAN": 0.0, "PBEsol": 0.0, "PBEsol on the mesh": 0.0}, "isotropic_a_MHz": {"HSE06": 1.33, "DD-PBE0": 1.31, "r²SCAN": 2.22, "PBEsol": 4.17, "PBEsol on the mesh": 4.69}, "axial_b_MHz": {"HSE06": 0.19, "DD-PBE0": 0.19, "r²SCAN": 0.22, "PBEsol": 0.26, "PBEsol on the mesh": 0.26}, "principal_values_in_HSE06_MHz": [1.71, 1.16, 1.1], "axis_of_b_in_HSE06": "0.66 0.50 0.56", "quadrupole_coupling_eQVzz/h_MHz": {"HSE06": 135, "DD-PBE0": 135, "r²SCAN": 128, "PBEsol": 131, "PBEsol on the mesh": 131}, "η_in_HSE06": 0.4}], "agreement_between_methods": {"about": "Each is against HSE06. The overlap is 1 − Σ|s − s′|/Σ(|s| + |s′|) over all atoms, and is 1 where their spins are the same. The counts and the mean are over the shells above that have a principal value of 5 MHz or more in HSE06, and the mean is of the changes' sizes, in the principal value whose axis lies nearest to that of HSE06's largest. DD-PBE0 has nearly HSE06's share of exact exchange in this host, so their agreement is little test.", "DD-PBE0": {"overlap_of_the_atoms'_spins": 1.0, "shells_with_the_same_sign_of_a": "4 of 4", "same_strongest_shell": true, "mean_change_in_the_largest_principal_value_percent": 0}, "r²SCAN": {"overlap_of_the_atoms'_spins": 0.98, "shells_with_the_same_sign_of_a": "4 of 4", "same_strongest_shell": false, "mean_change_in_the_largest_principal_value_percent": 13}, "PBEsol": {"overlap_of_the_atoms'_spins": 0.93, "shells_with_the_same_sign_of_a": "4 of 4", "same_strongest_shell": true, "mean_change_in_the_largest_principal_value_percent": 19}}, "host_crystal": {"space_group": "P2/m", "primitive_cell_Å": ["6.6346 0.0248 0.0275", "-1.6479 2.8543 0.0000", "1.6985 0.9806 8.6074"], "supercell_matrix": [[-2, -3, 1], [0, 3, -1], [-1, -3, -1]], "nearest_image_Å": 13.2}, "run_times": ["a rough start in PBEsol or PBEsol+U, an HSE06 relaxation, and the couplings in HSE06 and then in the three other methods, and in PBEsol on a mesh, in VASP (168 atoms): 18,761 s on 32 vCPUs (AMD EPYC)."]}